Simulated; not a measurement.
{"formula": "Mg2ZnMoO6", "space_group": "R3", "property": "piezoelectric response", "method": {"name": "r²SCAN, from the Berry phases and stresses of strained cells, the Born charges and the vibrations at Γ, at 0 K", "program": "dft", "known_error": "In our tests of r²SCAN on three crystals like wurtzite, d₃₃ was 2 to 20% from the measured one, and a soft crystal's coefficients, or those whose electrons' and atoms' parts largely cancel, can be much further off."}, "notes": ["The coefficients are the independent ones of one domain, in Voigt's notation, with x along a and y in the plane of a and b. e is for a held strain, and d for a free crystal. Both change sign in the inverted crystal.", "The remaining notes are on the crystal's structure and ground state.", "The gap in r²SCAN is typically 20 to 30% too narrow, by our tests."], "structure": {"cell": {"a": 5.165, "c": 14.15}, "sites": [["Mg", "3a", 0, 0, 0], ["Mg", "3a", 0, 0, 0.4951], ["Zn", "3a", 0, 0, 0.7503], ["Mo", "3a", 0, 0, 0.2918], ["O", "9b", 0.021, 0.3426, 0.9049], ["O", "9b", 0.0477, 0.6746, 0.0602]], "relaxed_in": "r²SCAN", "starting_structure": "a calculated one from the Alexandria database"}, "values": {"largest_longitudinal_e_C_per_m2": 2.81, "largest_longitudinal_d_pC_per_N": 21.7, "largest_shear_d_pC_per_N": 26.3, "size_of_hydrostatic_d_pC_per_N": 28.6, "largest_longitudinal_g_mV_m_per_N": 98.9, "largest_thickness_coupling_k2_percent": 29.5, "largest_shear_thickness_coupling_k2_percent": 15.2, "largest_clamped_film_e31f_C_per_m2": 1.36, "largest_harvesting_figure_GPa": 11.5, "e_C_per_m2": {"e11": -0.46, "e14": 0.53, "e15": -0.8, "e22": -0.13, "e31": -1.54, "e33": -2.81}, "d_pC_per_N": {"d11": -4.7, "d14": 17.1, "d15": -22.3, "d22": -3.4, "d31": -3.4, "d33": -21.7}, "elastic_constants_GPa": {"C11": 239, "C12": 89.1, "C13": 19.4, "C33": 123, "C44": 40.3, "C14": 16.2, "C15": 1.4}}, "ground_state": {"method": "r²SCAN", "program": "dft", "energy_above_hull_meV_per_atom": 47, "magnetic_order": "none"}, "notes_on_the_results": {"notes": ["The longitudinal e is largest in size along c, at −2.81 C/m². Of that, −0.29 comes from the electrons with the atoms held, and −2.52 from the atoms' shifts, to which the vibration at 87 cm⁻¹ (75% Zn and 18% O, by kinetic energy) gives −2.18.", "A plate's most nearly longitudinal thickness vibration has a coupling k² of up to 29.5%, with the plate's normal along c. Along it, the static permittivity with the cell held is 17.3, and the stiffness against stretching is 123 GPa. A shear thickness vibration's k² is up to 15.2%, with the normal along (x, y, z) = (0.82, 0.30, 0.48). Its motion is along (x, y, z) = (−0.04, −0.59, 0.80), with an e of 1.08 C/m² in size and a stiffness at zero field of 49.2 GPa. The static permittivity along that normal is 14.8.", "In a film that its substrate holds in the plane, the transverse coefficient e₃₁,f, which is the charge on its faces for a stretch in the plane, is up to 1.36 C/m² in size, with the film's normal along (x, y, z) = (0.55, 0.55, 0.62). With that normal, e₃₁,f is −1.36 C/m² for a stretch along (x, y, z) = (−0.51, 0.82, −0.27), against −0.05 for one across that. Of the −1.36, −0.06 comes from the electrons with the atoms held, and −1.30 from the atoms' shifts, to which the vibration at 87 cm⁻¹ (75% Zn and 18% O, by kinetic energy) gives −0.69. The harvesting figure e₃₁,f²/ε is up to 11.5 GPa, with the normal along (x, y, z) = (0.65, 0.65, 0.41), where e₃₁,f is 1.33 C/m² in size and the film's relative permittivity is 17.4.", "In size, the largest longitudinal d is 21.7 pC/N, along c. The largest voltage coefficient g of a plate with electrodes on its faces, which is d over the free crystal's permittivity, both along its normal, is 98.9 mV m/N, along (x, y, z) = (−0.46, −0.46, 0.76). The largest shear coefficient of any cut is 26.3 pC/N in size, with the field along (x, y, z) = (0.87, 0.41, 0.26), and the shear in a plane that contains the field. The hydrostatic coefficient, which is the polarisation that an equal pressure on all sides gives, is 28.6 pC/N in size. For a field along the polar axis, in whichever sense gives the larger result, the least of the three principal strain coefficients is 3.4 pC/N, so the crystal swells in every direction."]}, "run_times": {"this_property": ["r²SCAN DFPT Γ-point phonons, permittivity and Born charges with their ground state (10 atoms, 162 k-points, further k-points of its own for the field's response): 41 s on 16 vCPUs (Intel Xeon).", "r²SCAN single point with Berry-phase polarisation, 5 runs (10 atoms, 5×5×5 k-mesh): 11 to 33 s each on 4 vCPUs (Intel Xeon), summing to 2.1 min.", "Together these used 19 vCPU-minutes."]}}